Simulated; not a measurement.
{"formula": "ZnInGaO4", "space_group": "R3m", "property": "point defect", "of": {"defect": "La on In's site"}, "method": {"name": "r²SCAN supercell at one k-point, searched from several starting structures in PBEsol, corrected for its size, and set against HSE06's band edges, with the energies of the states that are stable or nearly so from a larger supercell of 175 atoms", "program": "VASP 6.6.1, with our DFT code for the band edges and the permittivity, and pydefect 0.10.1 for the correction", "known_error": "This sort of defect wasn't checked systematically, but donors' levels deeper than 0.1 eV were 0.4 eV from measured ones on average, and anion vacancies' 0.6 eV; formation energies were 0.5 eV off for Schottky and Frenkel pairs, nearly all in halides, and a like calculation of neutral oxygen vacancies was 0.8 eV off; those tests had no larger supercell."}, "notes": ["Charges from +2 to −2 were calculated, in a supercell of 63 atoms whose images lie 9.9 Å apart. There, at one mean-value k-point, away from Γ, VASP relaxed 25 defect structures with PBEsol, and then, with r²SCAN, the best at each charge that the defect held. A relaxation stops, often at its first step in the second functional, once it is predicted to gain under 4 meV more in the first or 8 meV in the second, and that gain is counted. One that runs out of steps may have up to 50 meV left. The size correction (after Kumagai and Oba) uses a static permittivity of 9.4 to 13.0 by axis.", "Where La has a partly filled d or f shell, its levels are less sure, since r²SCAN misplaces such a shell.", "O₂ is taken as no richer than at 1000 K and 1 bar, and all else is at 0 K.", "The remaining notes are on the crystal's structure and ground state.", "The gap of an oxide of Zn, Cd, In or tetravalent Sn in r²SCAN is often half the real one."], "caution": "Some of these results are doubtful; see the notes after them.", "structure": {"cell": {"a": 3.311, "c": 25.764}, "sites": [["Zn", "3a", 0, 0, 0], ["In", "3a", 0, 0, 0.2157], ["Ga", "3a", 0, 0, 0.4316], ["O", "3a", 0, 0, 0.0977], ["O", "3a", 0, 0, 0.3553], ["O", "3a", 0, 0, 0.5074], ["O", "3a", 0, 0, 0.9235]], "relaxed_in": "r²SCAN", "starting_structure": "a calculated one from the Materials Project"}, "values": {"host_band_gap_eV": 3.01, "stable_charges": [0], "transition_levels": [], "formation_energy_with_fermi_level_at_valence_band_top_eV": {"0": 1.24}, "formation_energy_with_fermi_level_in_mid_gap_eV": 1.24, "growth_for_these_energies": {"favours_the_defect": "most", "chemical_potentials_from_elements_at_0_K_eV": {"La": -4.97, "In": -0.03}, "in_equilibrium_with": ["the phases into which the crystal would decompose, in its place", "solid In₂O₃ from the Materials Project", "solid ZnO from the Materials Project", "solid ZnGa₂O₄ from the Materials Project", "solid La₃In₂Ga₃O₁₂ from the Materials Project"]}}, "ground_state": {"method": "r²SCAN", "program": "our DFT code", "energy_above_hull_meV_per_atom": 22, "magnetic_order": "none"}, "notes_on_the_results": {"notes": ["Aligned by the mean electrostatic potential, HSE06's valence-band top lies 0.96 eV below r²SCAN's, and its conduction-band bottom 0.29 eV above r²SCAN's, whose gap is 1.76 eV with the supercell's settings. Unless it is said below, a deep level stays put while those edges move, so its depth changes by that edge's shift.", "With r²SCAN, VASP also relaxed the states that are stable or nearly so in a larger supercell, of 175 atoms whose images lie 12.8 Å apart, and corrected them likewise. That changed their energies by −0.03 eV at +1 with the hole trapped and −0.10 eV at 0. The results include those changes, while the structures, the relaxation that follows a capture and any other state's energy are the first cell's. Counting from the valence-band top, the first cell alone gave (+1/0) at 0.41 eV. Not all of that is settled. A still larger cell might move the formation energy by up to as much again, either way.", "At a charge of 0, it has 7 O at 2.37 to 2.83 Å, where In had 6 O at 2.19 Å. At a charge of +1 the defect has the localised hole. 30% of its orbital is on one Zn, with 50% in all on four O nearby. The Zn's 4 bonds to O, of 1.96 to 2.00 Å, change by between −0.04 and +0.01 Å.", "These energies put the crystal 22 meV per atom above its competing phases of other formulas, which is within the functional's error, so it is taken as level with them, which narrows the chemical potentials' range or fixes them.", "The following capture's numbers are only for information, and aren't settled, since the energy of one of its two charges isn't. At a charge of +1 the defect can capture an electron from the conduction-band bottom, which frees 2.67 eV. The atoms then move, by 2.1 amu^½ Å in mass-weighted distance, and give 0.75 eV to phonons, so the emission peaks at 1.92 eV. Of that relaxation, 0.29 eV is the correction for the cell's size, mostly for the ions' polarisation beyond it. The motion and its forces are only those within the cell. By the forces that set off that motion, the phonons' mean energy is 58 meV, and so the Huang–Rhys factor is 13. That makes the band 0.49 eV wide at half its height in the cold, and 0.54 eV at 300 K. The two states' parabolas cross 1.2 eV up, which is the classical barrier to capture without light. Any error in HSE06's gap passes into these energies.", "A hole traps itself beside it by 0.34 eV, and in the perfect crystal by perhaps 0.25 eV, so the defect hardly binds it, and the energy and levels at a charge of +1 aren't counted.", "These numbers aren't settled, and are only for information. With the Fermi level at the valence-band top, the formation energy came out at 2.09 eV at a charge of +2 and 0.90 eV at +1. A localised carrier's energy is from an orbital of the distorted cell without it, and moves with its band edge from r²SCAN to HSE06. Counted from the valence-band top, the runs put the level (+1/0) at 0.34 eV.", "In GaN, two holes that spread as far over their neighbours as this one still came out about 0.2 eV too deep in the larger supercell. An electron that might trap itself beside it wasn't sought. Only the nearest neighbours are listed, so longer bonds may be left out. HSE06 often makes so wide a gap too narrow, by a few tenths of an eV or, in the widest, by over 2 eV, so levels may lie further from one edge or both than is given, and one just inside the true gap may be missed. The edges' error also passes into the formation energies of charged states, and of those with a shallow or localised carrier.", "This defect has settled charges or levels only in r²SCAN, so no other functional confirms them.", "Across a series of dopants on In's site in this crystal, r²SCAN, HSE06 and DD-RSH-CAM only partly agree on the trend of the levels that all three give as values. Among 10 dopants, 23 pairs of those levels have the same charges and lie at least 5% of the gap apart in some functional, and all three put 18 of these pairs in the same order. That leaves out any level that one of them doesn't settle, on which they may agree less. On whether a dopant can turn positive, negative, both or neither anywhere in the gap, they agree for 10 of the 11 whose stable charges all three give."]}, "run_times": {"this_property": ["Our DFT code, r²SCAN single point (7 atoms, 121 k-points): 4 s on 4 vCPUs (AMD EPYC).", "Our DFT code, HSE06 single point with band energies (7 atoms, 121 k-points, bands at 3 k-points): 31 s on 16 vCPUs (AMD EPYC).", "Our DFT code, r²SCAN single point with band energies (7 atoms, 432 k-points, bands at 4 k-points): 5 s on 4 vCPUs (AMD EPYC).", "Our DFT code, r²SCAN DFPT Γ-point phonons, permittivity and Born charges with their ground state (7 atoms, 256 k-points, further k-points of its own for the field's response): 15 s on 16 vCPUs (AMD EPYC).", "pydefect, finite-size charge corrections, 28 runs: 2 to 4 s each on 4 vCPUs, summing to 60 s.", "Its runs, timed or not, include those on the perfect crystal, and any on an element, but not those behind its hull of competing phases."]}}